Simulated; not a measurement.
{"material": "amorphous In₅₁Sn₄₉ oxide", "family": "amorphous oxide semiconductors", "design": {"base": "Sn", "second": "In", "second_percent": 51, "third": null, "third_percent": 0, "fourth": null, "fourth_percent": 0}, "nominal_atomic_percent": {"In": 18.58, "O": 63.57, "Sn": 17.85}, "method": "The learned potential PET-MAD-S 1.6 cooled 6 melts of about 97 atoms (starting temperature 3300 to 4000 K) at 74 to 87 K/ps, with its pressure corrected to DFT's, to 45% of their starting temperature, and then to 300 K in a few ps. r²SCAN+rVV10 then relaxed each glass's atoms and volume at 0 K. Springs kept the hot anions from pairing. So fast a quench leaves more disorder than a real glass has, and the composition may really crystallise or unmix. VASP then calculated the cells in r²SCAN+rVV10 at one k-point, without spin. A cell counts as relaxed if no force is over 0.15 eV/Å. A learned potential proposes how the ions follow a strain or a field, and directions in which it slides are pinned. That can leave one cell's modulus a fifth too high. The moduli are Voigt's averages, an upper bound. Neighbours are counted within 1.32 times the cation's usual distance to its three nearest anions, and their means are over the cations. The mean bond length averages each kind of bond's median. The formation energy is from the elements' crystals and molecules, whose runs had their own cutoff and k-meshes, with no correction. The electrons' responses are plain r²SCAN's. ε∞ is from our DFT code, by perturbation theory on a 3×3×3 mesh, with the cells as VASP had relaxed them. The ions' part of κ is VASP's, with Born charges from a finite field at one k-point. The spectrum is VASP's, of independent electrons on a 3×3×3 mesh, with the empty bands raised by HSE06's shift. Tauc's line is fitted where α is 30,000 to 200,000 per cm, and no gap is given where it ends well below the cells' lowest transitions. The index is at 633 nm, from our DFT code's ε∞, with that spectrum's dispersion.", "check_against_measurements": {"summary": "Against measurements on dense films and bulk glasses of oxides and oxynitrides, this method's mean error, and its root-mean-square error in a change, were: density 1% low and 5% (45 cases); Young's modulus 18% low and 21% (29 cases); index 1% high and 3% (34 cases); dielectric constant κ 3% low and 37% (76 cases); Tauc gap 13% low and 23% (31 cases, and 1 with no value). Over amorphous materials of all sorts, they were 1% high and 2% for 50 bond lengths, and 1% high and 13% for 53 coordination numbers. No formation energy or thermal conductivity was compared. Those cases had ε∞ from VASP's finite field at one k-point, so the index and κ with our DFT code's ε∞ haven't been compared with measurements.", "properties": {"density": {"bar": "met", "least_change_taken_as_resolved": "12%"}, "Young's modulus": {"bar": "missed, with an error in a change of 21% (23% among films), against a bar of 11% and 64% for predicting no change", "least_change_taken_as_resolved": "26%"}, "refractive index": {"bar": "missed, with an error in a change of 4.1% among films, against a bar of 3.5% and 19% for predicting no change", "least_change_taken_as_resolved": "7%"}, "dielectric constant κ": {"bar": "missed, with an error in a change of 37% (45% among films), against a bar of 15% and 90% for predicting no change", "least_change_taken_as_resolved": "57%"}, "mean bond length": {"bar": "missed, with an error in a change of 2.7% among films, against a bar of 2% and 22% for predicting no change", "least_change_taken_as_resolved": "4%"}, "mean coordination number": {"bar": "missed, with an error in a change of 13% (15% among films), against a bar of 10% and 69% for predicting no change", "least_change_taken_as_resolved": "17%"}}}, "density_g_per_cm3": {"mean": 6.808, "standard_error": 0.044, "cells": 6}, "youngs_modulus_gpa": {"mean": 120.962, "standard_error": 5.345, "cells": 6}, "refractive_index": {"mean": 2.201, "standard_error": 0.003, "cells": 4}, "static_dielectric_constant": {"mean": 16.398, "standard_error": 0.754, "cells": 4}, "mean_coordination": {"mean": 5.755, "standard_error": 0.041, "cells": 6}, "mean_bond_length_angstrom": {"mean": 2.112, "standard_error": 0.003, "cells": 6}, "formation_energy_ev_per_atom": {"mean": -1.771, "standard_error": 0.006, "cells": 6}, "reuss_lower_bound_on_youngs_modulus_gpa": 113.614, "neighbours": {"In": {"O": {"number": 5.685, "median_distance_angstrom": 2.159}}, "O": {"In": {"number": 1.659, "median_distance_angstrom": 2.159}, "Sn": {"number": 1.638, "median_distance_angstrom": 2.064}}, "Sn": {"O": {"number": 5.827, "median_distance_angstrom": 2.064}}}, "notes_on_the_results": {"remarks": ["HSE06's highest filled and lowest empty levels at Γ, which may be a defect's, lie 2.10, 2.00, 1.87, 1.91 eV apart in the cells. It puts the six levels on each side of the gap 1.10 eV further apart, on average, than r²SCAN does.", "No Tauc gap is given, since the fitted line ends below the cells' lowest transitions.", "The cells' own indices are 2.205, 2.201, 2.205, 2.194, and those cells' mean density is 6.850 g/cm³.", "These cells' mean spectrum absorbs at the index's wavelength (α is about 3,000 cm⁻¹), so that figure is the real part."]}, "run_times": ["melt and quench on the learned potential PET-MAD-S 1.6, 3 runs (96 to 99 atoms): 2,203 to 3,297 s each on 16 vCPUs (AMD EPYC, Intel Xeon).", "melt and quench on the learned potential PET-MAD-S 1.6, 2 runs (96 atoms): 10,281 to 11,883 s each on 4 vCPUs (AMD EPYC).", "r²SCAN response to a field in our DFT code, 4 runs (96 to 99 atoms): 30 to 33 s each on one H100."]}